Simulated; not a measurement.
{"formula": "C40H24N6O8Zn2", "space_group": "P-1", "property": "spin–orbit splittings at the band edges", "method": {"name": "r²SCAN with spin–orbit coupling", "program": "dft", "known_error": "In our tests on 11 semiconductors with no atom heavier than tellurium, r²SCAN's split-off energies were typically 5% under the measured ones (in Carrier and Wei, arXiv:cond-mat/0403409), while its gaps are usually too narrow, and its spin splittings have had only one test against measurement (Sakano et al., arXiv:1205.3005)."}, "notes": ["The bands, and so the gap, were made self-consistent with spin–orbit coupling, with no atom moved.", "The crystal has an inversion, which with time reversal keeps every level twofold, so no band's spins are split.", "Coordinates of k are in the reciprocal axes of the conventional cell.", "The remaining notes are on the crystal's structure and ground state.", "The gap in r²SCAN+rVV10 is typically 20 to 30% too narrow, by our tests."], "values": {"r²SCAN_gap_without_the_coupling_eV": 2.92, "r²SCAN_gap_with_the_coupling_eV": 2.92, "valence_top_at": "zone-boundary point k = (0.5, 0.5, 0)", "conduction_bottom_at": "near k = (0.04, 0.46, 0.04)", "valence_spin_splitting_meV": 0, "valence_spin_splitting_coefficient_α_eV_Å": 0, "conduction_spin_splitting_meV": 0, "conduction_spin_splitting_coefficient_α_eV_Å": 0}, "structure": {"cell": {"a": 7.483, "b": 9.701, "c": 11.237, "alpha": 81.14, "beta": 79.43, "gamma": 76.04}, "sites": [["N", "2i", 0.1377, 0.1122, 0.4696], ["N", "2i", 0.3232, 0.4254, 0.4684], ["N", "2i", 0.3555, 0.8454, 0.8779], ["H", "2i", 0.0588, 0.6578, 0.7496], ["H", "2i", 0.0793, 0.1306, 0.6543], ["H", "2i", 0.1405, 0.635, 0.3639], ["H", "2i", 0.1682, 0.1146, 0.2833], ["H", "2i", 0.1935, 0.5833, 0.1196], ["H", "2i", 0.2509, 0.3252, 0.0908], ["H", "2i", 0.2769, 0.048, 0.7899], ["H", "2i", 0.2658, 0.4735, 0.7645], ["H", "2i", 0.3744, 0.9746, 0.5821], ["H", "2i", 0.3778, 0.867, 0.4229], ["H", "2i", 0.4424, 0.636, 0.9496], ["H", "2i", 0.4351, 0.4532, 0.2507], ["Zn", "2i", 0.2611, 0.9094, 0.0429], ["C", "2i", 0.0336, 0.356, 0.9841], ["C", "2i", 0.031, 0.6985, 0.6581], ["C", "2i", 0.0492, 0.1818, 0.565], ["C", "2i", 0.0711, 0.2007, 0.9701], ["C", "2i", 0.0758, 0.6875, 0.4443], ["C", "2i", 0.096, 0.1724, 0.3602], ["C", "2i", 0.1092, 0.5463, 0.0677], ["C", "2i", 0.1183, 0.6239, 0.559], ["C", "2i", 0.1421, 0.4032, 0.0512], ["C", "2i", 0.254, 0.4854, 0.5712], ["C", "2i", 0.3151, 0.4233, 0.6815], ["C", "2i", 0.3392, 0.9377, 0.7763], ["C", "2i", 0.397, 0.896, 0.6606], ["C", "2i", 0.4328, 0.707, 0.8658], ["C", "2i", 0.4599, 0.7566, 0.2039], ["C", "2i", 0.4474, 0.301, 0.4713], ["C", "2i", 0.4508, 0.2968, 0.6837], ["C", "2i", 0.485, 0.7691, 0.4222], ["C", "2i", 0.4825, 0.7534, 0.6479], ["C", "2i", 0.5007, 0.6585, 0.7538], ["O", "2i", 0.025, 0.8425, 0.0923], ["O", "2i", 0.2018, 0.1201, 0.0212], ["O", "2i", 0.3735, 0.8879, 0.1907], ["O", "2i", 0.4672, 0.6706, 0.1308]], "relaxed_in": "r²SCAN+rVV10", "starting_structure": "a measured one from the Crystallography Open Database"}, "ground_state": {"method": "r²SCAN+rVV10", "program": "dft", "energy_above_hull_meV_per_atom": 209, "magnetic_order": "none"}, "notes_on_the_results": {"notes": ["Without the coupling, the conduction edge at the zone-boundary point k = (0, 0.5, 0) has three levels within 151 meV. With it, the second pair of levels there lies 63 meV higher than the first, and the third 151 meV higher. The closest fit to one threefold level has a split-off energy of 2.9 meV. That doesn't count as a value, since unrelated levels can fit so small an energy by chance.", "Without the coupling, the valence edge isn't a threefold level that lies clear of the other bands, so it gets no split-off energy."]}, "run_times": {"this_property": ["r²SCAN single point, 2 runs (80 atoms): 9 s (12 k-points) and 30 s (60 k-points) on 16 vCPUs (AMD EPYC).", "r²SCAN single point with band energies, 3 runs (80 atoms, 12 k-points): from 25 s (bands at 30 k-points) to 37 s (bands at 69 k-points) on 16 vCPUs (AMD EPYC), summing to 93 s.", "r²SCAN+SOC single point with band energies (80 atoms, 12 k-points, with a search for the band edges over many further k-points): 44 s on 16 vCPUs (AMD EPYC).", "Together these used 47 vCPU-minutes."]}}